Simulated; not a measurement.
{"formula": "Rb2HfBrCl5", "space_group": "I4mm", "property": "relaxed structure and formation energy", "method": {"name": "r²SCAN+rVV10", "program": "dft"}, "notes": ["A learned potential took the relaxation's first steps, and DFT finished it. No distortion of lower symmetry was looked for, except any that an order of spins or orbitals brings, so the crystal may be unstable against one.", "The values with spin–orbit coupling rest on a further run, with no atom moved. All the others leave it out.", "The hull is built from a list of measured and predicted phases of these elements, in the same method. Most of those were relaxed by a learned potential and then loosely by DFT, which in a few left the potential's cell as it was.", "In our tests the cohesive energies of 22 transition metals missed by 0.4 eV per atom on average, and a compound carries its elements' errors in proportion.", "A label such as Cl1 counts that element's sites, in the structure's order.", "The formation energy is relative to bcc Rb, hcp Hf, solid Br₂ and Cl₂ molecules.", "Our list of phases has no other structure of this formula, so none was compared.", "The gap of a halide in r²SCAN+rVV10 is typically 25 to 35% too narrow, by our tests.", "With spin–orbit coupling a gap in r²SCAN+rVV10 is usually too narrow, so it needn't be nearer the real one than the gap without."], "structure": {"cell": {"a": 7.145, "c": 10.189}, "sites": [["Rb", "4b", 0, 0.5, 0], ["Hf", "2a", 0, 0, 0.2483], ["Br", "2a", 0, 0, 0.5051], ["Cl", "2a", 0, 0, 0.0083], ["Cl", "8c", 0.242, 0.242, 0.2512]], "relaxed_in": "r²SCAN+rVV10", "before_relaxation": {"source": "a calculated one from the Alexandria database", "space_group": "I4mm", "cell": {"a": 7.434, "c": 10.564}, "sites": [["Rb", "4b", 0, 0.5, 0], ["Hf", "2a", 0, 0, 0.2487], ["Br", "2a", 0, 0, 0.4993], ["Cl", "2a", 0, 0, 0.0164], ["Cl", "8c", 0.2339, 0.2339, 0.2512]]}}, "values": {"formation_energy_eV_per_atom": -2.276, "energy_above_hull_meV_per_atom": 3, "cohesive_energy_eV_per_atom": 4.1, "band_gap_eV": 4.06, "gap_is_direct": true, "least_direct_gap_eV": 4.06, "density_g_per_cm3": 3.87, "volume_Å3_per_atom": 28.9, "magnetic_order": "none", "formation_energy_with_spin_orbit_eV_per_atom": -2.274, "band_gap_with_spin_orbit_eV": 3.86, "least_direct_gap_with_spin_orbit_eV": 3.86, "dimensions_of_bonding": 3, "is_polar": true, "nearest_neighbours_Å": {"Hf–Cl": 2.45, "Hf–Br": 2.62, "Rb–Br": 3.57}, "neighbours": {"Rb": "2 Br at 3.57 Å and 10 Cl (2 at 3.57, 4 at 3.58 and 4 at 3.60 Å) [RbBr₂Cl₁₀ cuboctahedron]", "Hf": "5 Cl at 2.45 Å and 1 Br at 2.62 Å [HfCl₅Br octahedron]", "Br": "1 Hf at 2.62 Å and 4 Rb at 3.57 Å", "Cl1": "1 Hf at 2.45 Å and 4 Rb at 3.57 Å", "Cl2": "1 Hf at 2.45 Å and 4 Rb (2 at 3.58 and 2 at 3.60 Å)"}, "lowest_mixture_of_other_formulas": [{"formula": "Rb2HfCl6", "space_group": "Fm-3m", "share_of_atoms": 0.833, "formation_energy_eV_per_atom": -2.362, "structure_is_by_analogy": true}, {"formula": "Rb2HfBr6", "space_group": "Fm-3m", "share_of_atoms": 0.167, "formation_energy_eV_per_atom": -1.863, "structure_is_by_analogy": true}], "energy_above_that_mixture_meV_per_atom": 3}, "notes_on_the_results": {"notes": ["No moments survive from a start with parallel spins.", "The band gap is direct, at Γ."], "on_the_method": {"known_error": "On compounds with a large volume per atom in our tests, it missed measured formation enthalpies by 0.06 eV per atom and volumes by 1.7% on average. Its competing phases and elements may have used any of our builds. Put on one zero, their energies agreed within 0.13 meV per atom in nine of ten, but about one magnetic run in fifty ended in another state."}}, "run_times": {"relaxation_and_ground_state": ["The learned potential PET-MAD, first guess at the structure, which DFT may not use (9 atoms): 10 s on 4 vCPUs (Intel Xeon).", "r²SCAN+rVV10 single point, 3 runs (9 atoms): from 6 s (3×3×3 k-mesh) to 14 s (75 k-points, spin-polarised) on 4 vCPUs (Intel Xeon), summing to 33 s.", "r²SCAN+rVV10 relaxation (9 atoms, 75 k-points, 6 steps): 19 s on 4 vCPUs (Intel Xeon).", "r²SCAN+rVV10 single point with band energies, 2 runs (9 atoms, 75 k-points): 10 s (bands at 8 k-points) and 18 s (bands at 42 k-points) on 4 vCPUs (Intel Xeon).", "r²SCAN+rVV10+SOC single point with band energies, 2 runs (9 atoms, 3×3×3 k-mesh): 7 s (with a search for the band edges over many further k-points) and 14 s (bands at 8 k-points) on 16 vCPUs (Intel Xeon).", "Together these used 12 vCPU-minutes."]}}